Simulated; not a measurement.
{"formula": "Sc6NiSb2", "space_group": "P-62m", "property": "orbital make-up of the electronic states", "method": {"name": "r²SCAN, with Löwdin's projections of the states", "program": "our DFT code", "known_error": "In our tests on 61 crystals, our DFT code and VASP agreed within 0.05 eV on a centre and 1 point on a share nine times in ten, but another choice of orbitals often changes a share by 10 to 60% of itself, and typically moves a centre by 0.1 eV, or by 0.3 for an early metal's d and 0.7 for a metal's p."}, "notes": ["Our DFT code projects the states on free atoms' orbitals, made orthogonal by Löwdin's method, and our own script averages over energy, so counts and shares are approximate.", "A shell's centre is the mean energy of the middle 80% of its filled states, over all its element's atoms, and its marks are the means around their 10% and 90% points. Its count includes its share of the bonds, so a formally empty shell has one too.", "Energies are from the Fermi level, and states are counted down to −12 eV, or −17 for Sc 3d, Sb 5s and Sb 5p. A shell may have gaps between its marks, so its centre is a mean and needn't be a level. Weight in a distant band can pull a mark far out, and the centre too.", "Densities of states are of both spins, and are converged to about 5%, except beside narrow peaks and in dips. Those at the Fermi level are averaged over about 0.1 eV, so beside a steep edge they take in its tail.", "The rest of the states lies in shells that aren't named, such as most elements' outer s, or in no orbital, as between the atoms. Most metals' empty p shells aren't projected on, so their neighbours' counts and shares take in part of that weight.", "The d shell of Sc is wide enough to take in part of the neighbours' states, so its weight in the filled states and at the Fermi level can be too high.", "These states are calculated without spin–orbit coupling, which would split Sb 5p.", "The remaining notes are on the crystal's structure and ground state.", "r²SCAN can give a metal moments that are too large, or that the real one lacks, and can choose the wrong order."], "structure": {"cell": {"a": 7.696, "c": 3.855}, "sites": [["Sc", "3f", 0.3977, 0, 0], ["Sc", "3g", 0.7641, 0, 0.5], ["Ni", "1a", 0, 0, 0], ["Sb", "2d", "1/3", "2/3", 0.5]], "relaxed_in": "r²SCAN", "starting_structure": "a calculated one from the Open Quantum Materials Database"}, "values": {"filled_shells": {"Sc 3d": {"electrons_per_atom": 1.9, "centre_eV": -1.61, "lower_mark_eV": -4.2, "upper_mark_eV": -0.3}, "Ni 3d": {"electrons_per_atom": 8.8, "centre_eV": -2.24, "lower_mark_eV": -2.6, "upper_mark_eV": -1.6}, "Sb 5s": {"electrons_per_atom": 1.6, "centre_eV": -10.16, "lower_mark_eV": -10.7, "upper_mark_eV": -8.1}, "Sb 5p": {"electrons_per_atom": 4.0, "centre_eV": -3.42, "lower_mark_eV": -4.8, "upper_mark_eV": -1.6}}, "states_at_the_fermi_level_per_eV_per_atom": 0.66, "mean_states_per_eV_per_atom_in_ranges_from_the_fermi_level": {"−1.5 to 0 eV": 0.73, "−0.3 to 0 eV": 0.56, "0 to 0.3 eV": 1.0, "0 to 1.5 eV": 1.03}, "shares_at_the_fermi_level_percent": {"Sc 3d": 82, "Ni 3d": 4, "Sb 5p": 2, "the rest": 12}, "states_at_the_fermi_level_per_eV_per_atom_of_its_element": {"Sc 3d": 0.81, "Ni 3d": 0.26, "Sb 5s": 0.009, "Sb 5p": 0.059}}, "ground_state": {"method": "r²SCAN", "program": "our DFT code", "energy_above_hull_meV_per_atom": 9, "magnetic_order": "ferromagnetic"}, "notes_on_the_results": {"notes": ["Within 1.5 eV of the Fermi level the density of states, per eV and atom and averaged over about 0.1 eV, is highest (1.33) at the upper end of that range. Within 1.5 eV of the Fermi level it is lowest (0.50) at −0.25 eV."]}, "run_times": {"this_property": ["Our DFT code, r²SCAN single point with density of states (9 atoms, 324 k-points, 1,700-point k-mesh for the density of states, spin-polarised): 57 s on 16 vCPUs (AMD EPYC)."]}}